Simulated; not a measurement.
{"formula": "Y3GaO6", "space_group": "Cmc2_1", "property": "barrier to an ion's migration", "of": {"ion": "Y", "charge": 3, "mechanism": "vacancy", "path": "the easiest"}, "method": {"name": "r²SCAN in a supercell, on paths from nudged elastic bands in the learned potential PET-MAD", "program": "The DFT code, with UPET 0.3.1 and ASE 3.30 for the paths", "known_error": ""}, "notes": ["The barrier is the least energy, above the lowest form of one isolated vacancy, at which the hops that were found join into an endless path. The energy to make the vacancy, its binding to other defects, and zero-point motion are left out.", "The supercell has 80 atoms and repeats every 10.4 Å, with the crystal's lattice held. The vacancy is made by removing Y³⁺, against a uniform background charge, so no polaron goes with it. A real vacancy may take a lower charge than that.", "The potential's own figures and the size corrections come from structures that the learned potential PET-MAD relaxed and DFT didn't. The potential was trained on r²SCAN, and has no notion of charge.", "Each energy has its own size correction, for the strain between the defect and its periodic copies, which the potential finds in a cell of 320 atoms. By a sum over point charges, the charge's interaction with its copies makes the barrier too high by about 1.0 eV divided by the static permittivity, which wasn't calculated.", "An element's sites are numbered in the order in which the structure lists them.", "The search follows a limited number of forms and hops, and can miss a lower path.", "Fixed settings of the search for hops, unless a run says otherwise: BFGS relaxes the defect's forms to 0.015 eV/Å or for 150 steps, whichever comes first. Each hop is first relaxed halfway along, in up to 5 of the roomiest ways past the atoms in between. Only hops that may bear on a barrier, and a few more, get a band, by one of those ways. Another way gets one only if its middle lies below that band's top, so a lower way can be missed. A band starts with 5 to 9 images between its ends, and has springs of 1 eV/Å² and the improved tangent. FIRE moves it to 0.3 eV/Å or for 25 steps, and then, with its top image climbing and looser limits for the others, to 0.04 eV/Å or for 80 steps. A band that passes a resting place is split there. A top image that hasn't settled is then moved on its own, by BFGS. A hop is given up if its ends relax to other places, if over 0.12 eV/Å is left on its top image, or if an atom jumps over 2.2 Å between images. In a larger cell BFGS relaxes each form and saddle to 0.01 eV/Å or for 110 steps, with a saddle kept from moving along its unstable mode, or along its band if none is found. It counts as lost there if its fastest atom's distance to one of its 4 nearest neighbours changes by over 0.3 Å. Any band still running 120 minutes into the search is stopped, and so is any relaxation at 180 minutes.", "Fixed settings of the denser bands in PET-MAD: up to 12 hops that still have no saddle, and may decide the easiest path or the barrier that was asked for, get such bands from two starts, and keep the lower. Those have 7 to 35 images between their ends, whatever number the run has set, and springs of 5 eV/Å². FIRE moves them whole for up to 250 steps, and only then do their top images climb, by BFGS. They are given up 220 minutes into the search, and in this potential the search's other two limits on time are 180 minutes longer than usual.", "Fixed settings of DFT's correction of a hop: it takes up to 10 quasi-Newton steps, which start from the potential's force constants and move no atom over 0.2 Å. They end once the next is predicted to change the energy by under 0.02 eV, or 0.06 after the last that is allowed, and that change is added. A saddle whose first forces reach 0.15 eV/Å (rms) is also tested by a step off it, if any step is left.", "The remaining notes are on the crystal's structure and ground state.", "The gap in r²SCAN is typically 20 to 30% too narrow, by our tests."], "values": {"barrier_eV": 1.84, "path_crosses_the_crystal": "along c", "hops_calculated_in_DFT": [{"between": "Y2 and Y2", "length_Å": 3.57, "direction": "in the bc plane", "saddle_above_the_lowest_form_eV": 1.84}], "neighbours_of_the_moving_ion": {"at_the_limiting_saddle": "4 O at 2.01 to 2.34 Å, 2 more O at 2.96 Å and 2 Ga at 3.01 to 3.37 Å", "nearest_other_atom_there": "O at 3.21 Å", "nearest_O_there_had_they_not_moved": "1.66 to 2.38 Å", "nearest_O_when_it_is_on_its_lattice_site": "7 at 2.19 to 2.56 Å"}, "size_correction_in_the_barrier_eV": -0.1, "by_the_learned_potential_alone": {"barrier_eV": 1.83, "energies_along_the_limiting_hop_without_size_correction_eV": [0.0, 0.3, 1.25, 1.92, 1.62, 1.76, 1.14, 0.32, 0.01], "limiting_hop_bows_by_Å": 0.7}}, "structure": {"cell": {"a": 8.845, "b": 11.095, "c": 5.403}, "sites": [["Y", "4a", 0, 0.1023, 0], ["Y", "8b", 0.1933, 0.3946, 0.0466], ["Ga", "4a", 0, 0.3068, 0.5785], ["O", "4a", 0, 0.2849, 0.2419], ["O", "4a", 0, 0.4601, 0.7219], ["O", "8b", 0.1575, 0.2361, 0.7564], ["O", "8b", 0.1604, 0.0166, 0.2742]], "relaxed_in": "r²SCAN", "starting_structure": "a calculated one from the Materials Project"}, "ground_state": {"method": "r²SCAN", "program": "dft", "energy_above_hull_meV_per_atom": 1, "magnetic_order": "none"}, "notes_on_the_results": {"notes": ["As the potential relaxes it, without DFT, the vacancy is lowest at Y2. It is 0.76 eV higher at Y1.", "In the potential, and before any correction for the cell's size, the limiting hop has a resting place on the way, 0.31 eV below the saddle.", "On the potential's vacancy and saddle, r²SCAN found forces of 0.27 eV/Å (rms). Relaxing them in r²SCAN moved atoms by up to 0.13 Å. That took 2 steps for the vacancy and 2 steps for the saddle.", "Of 9 candidate hops, the potential has a finished band for 8. The search dropped 1 of the 9 beforehand, for lying over about 5 eV halfway or for sliding to another resting place. With no correction for the cell's size, it has the limiting hop's top at 1.92 eV. The lowest hops that this calculation left to the potential are one from Y2 to Y2, of 3.42 Å along a, with its top at 2.95 eV; one from Y2 to Y1, of 3.67 Å, at 2.96 eV; one from Y2 to Y1, of 4.01 Å, at 3.35 eV.", "Joining hops into one network in all three directions takes 3.18 eV, by a calculation that rests partly on structures which only the potential relaxed.", "In the supercell the potential has 1.92 eV for the saddle that limits its own easiest path, and on the same structures, with no atom moved, a second potential, PET-OMat, has 1.98 eV."]}, "run_times": {"this_property": ["The learned potential PET-MAD, relaxations and nudged elastic bands for a vacancy's hops, then single points of the smaller cell in PET-OMat (79 atoms, at least 8 paths, minima and saddles relaxed again with 319 atoms): 9.6 min on 16 vCPUs (AMD EPYC).", "The learned potential PET-MAD, finite-difference Hessian to precondition DFT's steps, 2 runs (79 atoms): 1.7 to 1.8 min each on 4 vCPUs (AMD EPYC).", "r²SCAN single point, 2 runs (79 atoms, 1 k-point, charged cell): 29 to 30 s each on 4 vCPUs (AMD EPYC).", "r²SCAN single point, 5 runs (79 atoms, 1 k-point, charged cell): 21 to 29 s each on 4 vCPUs (AMD EPYC), summing to 2.0 min.", "Together these used 3.0 vCPU-hours."]}}